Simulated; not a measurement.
{"formula": "Cr2Al", "space_group": "I4/mmm", "property": "orbital make-up of the electronic states", "method": {"name": "r²SCAN, with Löwdin's projections of the states", "program": "our DFT code", "known_error": "In our tests on 61 crystals, our DFT code and VASP agreed within 0.05 eV on a centre and 1 point on a share nine times in ten, but another choice of orbitals often changes a share by 10 to 60% of itself, and typically moves a centre by 0.1 eV, or by 0.3 for an early metal's d and 0.7 for a metal's p."}, "notes": ["Our DFT code projects the states on free atoms' orbitals, made orthogonal by Löwdin's method, and our own script averages over energy, so counts and shares are approximate.", "A shell's centre is the mean energy of the middle 80% of its filled states, over all its element's atoms, and its marks are the means around their 10% and 90% points. Its count includes its share of the bonds, so a formally empty shell has one too.", "Energies are from the Fermi level, and states are counted down to −17 eV. A shell may have gaps between its marks, so its centre is a mean and needn't be a level. Weight in a distant band can pull a mark far out, and the centre too.", "Densities of states are of both spins, and are converged to about 5%, except beside narrow peaks and in dips. Those at the Fermi level are averaged over about 0.1 eV, so beside a steep edge they take in its tail.", "The rest of the states lies in shells that aren't named, such as most elements' outer s, or in no orbital, as between the atoms. Most metals' empty p shells aren't projected on, so their neighbours' counts and shares take in part of that weight.", "The remaining notes are on the crystal's structure and ground state.", "r²SCAN puts the magnetic metals Cr, Fe and Co too low in energy beside many of their compounds, so one that has been made can seem unstable, most of all where that element is among its competing phases.", "r²SCAN can give a metal moments that are too large, or that the real one lacks, and can choose the wrong order."], "values": {"filled_shells": {"Cr 3d": {"electrons_per_atom": 5.1, "centre_eV": -2.55, "lower_mark_eV": -4.3, "upper_mark_eV": -1.3}, "Al 3p": {"electrons_per_atom": 2.4, "centre_eV": -3.74, "lower_mark_eV": -7.1, "upper_mark_eV": -1.5}}, "states_at_the_fermi_level_per_eV_per_atom": 0.093, "mean_states_per_eV_per_atom_in_ranges_from_the_fermi_level": {"−1.5 to 0 eV": 0.35, "−0.3 to 0 eV": 0.11, "0 to 0.3 eV": 0.21, "0 to 1.5 eV": 1.03}, "shares_at_the_fermi_level_percent": {"Cr 3d": 80, "Al 3p": 5, "the rest": 14}, "states_at_the_fermi_level_per_eV_per_atom_of_its_element": {"Cr 3d": 0.11, "Al 3p": 0.015}}, "structure": {"cell": {"a": 3.01, "c": 8.852}, "sites": [["Cr", "4e", 0, 0, 0.3253], ["Al", "2a", 0, 0, 0]], "relaxed_in": "r²SCAN", "starting_structure": "a calculated one from the Materials Project"}, "ground_state": {"method": "r²SCAN", "program": "our DFT code", "energy_above_hull_meV_per_atom": 15, "magnetic_order": "antiferromagnetic"}, "notes_on_the_results": {"notes": ["Within 1.5 eV of the Fermi level the density of states, per eV and atom and averaged over about 0.1 eV, is highest (1.83) at +0.70 eV. It stays above half of that from +0.48 to +1.38 eV. Within 1.5 eV of the Fermi level it is lowest (0.080) at −0.05 eV."]}, "run_times": {"this_property": ["Our DFT code, r²SCAN single point with density of states (6 atoms, 576 k-points, 3,872-point k-mesh for the density of states, spin-polarised): 12 s on 16 vCPUs (Intel Xeon)."]}}